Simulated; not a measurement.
{"formula": "BaFeSn3", "space_group": "I4mm", "property": "plasma frequency and Fermi velocity", "method": {"name": "r²SCAN", "program": "The DFT code and BoltzTraP2 26.3.1", "known_error": "In our tests on 28 metals, its plasma frequencies missed the measured ones by 13% in the median and were mostly too high, most of all in the magnets Fe and FeSn, at 1.7 and 2.6 times the measured."}, "notes": ["BoltzTraP2 interpolated the bands from 196 irreducible k-points. The sums over the Fermi surface are at 300 K, without spin–orbit coupling. The plasma frequency is Drude's, unscreened. All electrons are taken to have one mean free path λ, which isn't calculated. Correlations that make electrons heavier are left out.", "These are the figures of the magnetic order that is given, and can change much with that order.", "The remaining notes are on the crystal's structure and ground state.", "r²SCAN puts the magnetic metals Cr, Fe and Co too low in energy beside many of their compounds, so one that has been made can seem unstable, most of all where that element is among its competing phases. r²SCAN puts grey tin, the reference for Sn, about 0.1 eV per atom too far below white tin, the metal (against the real difference in Mehl et al., arXiv:2010.07168). So a metal's formation energy can be about 0.1 eV too high for each Sn atom, as our fit to measured intermetallics also finds, with a wide scatter. That changes its energy above the hull only where elemental Sn is a competing phase.", "r²SCAN can give a metal moments that are too large, or that the real one lacks, and can choose the wrong order."], "structure": {"cell": {"a": 4.929, "c": 11.134}, "sites": [["Ba", "2a", 0, 0, 0], ["Fe", "2a", 0, 0, 0.3427], ["Sn", "2a", 0, 0, 0.5778], ["Sn", "4b", 0, 0.5, 0.2476]], "relaxed_in": "r²SCAN", "starting_structure": "a calculated one from the Alexandria database"}, "values": {"plasma_frequency_eV": 1.91, "rms_fermi_velocity_1e5_m_per_s": 3.31, "resistivity_times_mean_free_path_1e-16_ohm_m2": 52.4, "lowest_plasma_frequency_eV": 1.31, "highest_plasma_frequency_eV": 2.14, "resistivity_times_mean_free_path_along_best_axis_1e-16_ohm_m2": 42.6, "resistivity_times_mean_free_path_along_worst_axis_1e-16_ohm_m2": 96.7}, "ground_state": {"method": "r²SCAN", "program": "dft", "energy_above_hull_meV_per_atom": 161, "magnetic_order": "antiferromagnetic"}, "notes_on_the_results": {"notes": ["The plasma frequency is 2.14 eV in the ab plane and 1.31 along c, with a root mean square of 1.91. On their own k-mesh, these sums have 0.34 states per eV and atom at the Fermi level.", "The resistivity times λ is 42.6 × 10⁻¹⁶ Ω m² in the ab plane and 96.7 along c, with a harmonic mean of 52.4."]}, "run_times": {"this_property": ["r²SCAN single point with band energies, 5 runs (10 atoms, 294 k-points, spin-polarised): from 10 s (bands at 40 k-points) to 3.9 min (bands at 320 k-points) on 16 vCPUs, summing to 6.2 min.", "BoltzTraP2, band interpolation and Boltzmann transport, 3 runs (10 atoms): from 3 s (12 bands, 40 irreducible k-points) to 5 s (12 bands, 196 irreducible k-points) on 4 vCPUs (AMD EPYC), summing to 12 s.", "Together these used 1.7 vCPU-hours."]}}